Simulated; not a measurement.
{"material": "amorphous Mg₀.₇Sc₀.₃O₁.₁₅ on 4H-SiC", "family": "amorphous insulators on GaN and silicon carbide", "design": {"channel": "4H-SiC", "host": "Mg", "guest": "Sc", "share": 0.3, "nitrogen": 0}, "what": "one cell of amorphous Mg₀.₇Sc₀.₃O₁.₁₅", "formula": "Mg42Sc18O69", "method": "Quenched from the melt with the learned potential PET-MAD, which also gave the vibrations, and relaxed with its cell in r²SCAN (our DFT code). The gap with vibrations is from one snapshot, so its difference from the gap at rest is noisy. A gap is at Γ. It passes over one filled level for every 20 anions, and up to as many empty ones that are spread over fewer than ten atoms. The optical permittivity is from r²SCAN in VASP.", "check_against_measurements": {"summary": "Barriers for holes were compared with 18 photoemission values from three groups, mostly of simple oxides on GaN. A change of insulator within one group's values was 0.63 eV off, against 1.03 eV for predicting no change, but among the metal oxides alone it was hardly better than predicting no change. Barriers for electrons failed the same check (1.6 eV off, no better than no change), and oxynitrides, the interface's own dipole and the other properties are unchecked.", "properties": {"barrier for holes": {"bar": "missed, with an error in a change of 0.63 eV, where 0.5 was allowed and predicting no change gives 1.03", "least_change_taken_as_resolved": "0.65 eV"}}, "failed": {"barrier for electrons": "an error in a change of 1.63 eV, against a bar of 0.50 and 1.60 for predicting no change"}}, "known_limit": "Against 12 measured cases on GaN and SiC, ten of this method's conduction edges were within about 0.8 eV, as often high as low. MgO's was about 3 eV too low, and that of an oxide of Al and Ti 1.5 eV too high. So a change in the barrier for electrons between insulators was no better than predicting none.", "caveats": ["By our own rule, a cell is partly crystallised if its cations' strongest Bragg peak is over half a perfect crystal's. Glassy ones have 0.15 to 0.4 of it, and some lie between.", "The hybrid's gaps of these glasses can miss those of real films by about 2 eV either way. Silica's is 9.9 eV against a measured 8.9 (Afanas'ev and Stesmans, 2000), and MgO's barriers on GaN are 2.3 eV for holes and 0.1 for electrons, against a measured 1.2 and 2.8 (Supardan and colleagues, 2019)."], "quench_ps": 14.7, "partly_crystallised": false, "density_g_cm3": 3.167, "optical_permittivity_zz": 3.298, "gap_ev": {"r2scan": 3.854, "hse06": 4.84, "dielectric_dependent_pbe0": 6.067, "dielectric_dependent_pbe0_with_vibrations": 5.773}, "cations": {"Mg": {"anions_around": 4.595, "median_bond_angstrom": 2.017}, "Sc": {"anions_around": 5.611, "median_bond_angstrom": 2.086}}, "largest_force_left_ev_angstrom": 0.025, "structure_from_learned_potential": {"lattice_angstrom": [[11.55, 0.0, 0.0], [0.0, 11.55, 0.0], [0.0, 0.0, 11.55]], "sites_fractional": [["O", 0.2879, 0.0917, 0.3344], ["Mg", 0.4729, 0.3502, 0.0933], ["Mg", 0.6534, 0.1527, 0.4478], ["O", 0.9311, 0.2732, 0.9876], ["O", 0.8994, 0.1105, 0.6077], ["Mg", 0.2013, 0.9011, 0.7178], ["Mg", 0.8143, 0.9966, 0.1823], ["Mg", 0.0172, 0.7778, 0.8766], ["O", 0.3392, 0.3136, 0.1936], ["O", 0.3276, 0.4339, 0.669], ["Sc", 0.0616, 0.3013, 0.4031], ["Mg", 0.8643, 0.8156, 0.6305], ["Sc", 0.3986, 0.2309, 0.351], ["O", 0.6456, 0.7232, 0.7776], ["O", 0.3133, 0.8578, 0.8517], ["O", 0.6601, 0.1251, 0.865], ["O", 0.7623, 0.4902, 0.9179], ["Mg", 0.4285, 0.6155, 0.1159], ["Mg", 0.086, 0.3177, 0.939], ["O", 0.0272, 0.4691, 0.3096], ["Mg", 0.7618, 0.3443, 0.5594], ["O", 0.5385, 0.3664, 0.7773], ["O", 0.8543, 0.7626, 0.9258], ["O", 0.3698, 0.7837, 0.1264], ["O", 0.1363, 0.5434, 0.5987], ["Mg", 0.0345, 0.8563, 0.1344], ["Sc", 0.1584, 0.5757, 0.0101], ["O", 0.0644, 0.6958, 0.3705], ["Sc", 0.883, 0.431, 0.0518], ["Sc", 0.7788, 0.7713, 0.3794], ["O", 0.4169, 0.8691, 0.3813], ["O", 0.6208, 0.3887, 0.1649], ["O", 0.9824, 0.0345, 0.1443], ["Mg", 0.0683, 0.0456, 0.945], ["Sc", 0.3519, 0.49, 0.3226], ["O", 0.2677, 0.5508, 0.1671], ["Mg", 0.8141, 0.1724, 0.9321], ["O", 0.7446, 0.1424, 0.0965], ["O", 0.0961, 0.6237, 0.8456], ["Mg", 0.7918, 0.6422, 0.8199], ["Mg", 0.972, 0.0083, 0.7278], ["O", 0.8257, 0.5982, 0.3812], ["Sc", 0.547, 0.8392, 0.1072], ["Mg", 0.4993, 0.3351, 0.5973], ["O", 0.588, 0.0083, 0.5103], ["O", 0.0626, 0.4431, 0.0568], ["O", 0.4323, 0.6241, 0.7534], ["Mg", 0.2211, 0.1797, 0.7914], ["Mg", 0.9468, 0.2049, 0.1431], ["Mg", 0.6458, 0.5196, 0.0463], ["O", 0.9241, 0.3558, 0.5009], ["Mg", 0.5956, 0.4526, 0.3279], ["Sc", 0.7051, 0.2484, 0.2348], ["Mg", 0.3732, 0.844, 0.549], ["O", 0.2544, 0.4603, 0.9058], ["Mg", 0.7771, 0.9165, 0.8831], ["O", 0.217, 0.3879, 0.3934], ["O", 0.1264, 0.0466, 0.7768], ["Mg", 0.0724, 0.6863, 0.6687], ["O", 0.5056, 0.9915, 0.1804], ["O", 0.6336, 0.8133, 0.2921], ["O", 0.4727, 0.1992, 0.0104], ["O", 0.6104, 0.6857, 0.0613], ["Sc", 0.1635, 0.4743, 0.7555], ["O", 0.7119, 0.7416, 0.5418], ["Mg", 0.2628, 0.8782, 0.0092], ["O", 0.485, 0.8995, 0.6954], ["Mg", 0.124, 0.5507, 0.4324], ["Mg", 0.2068, 0.7042, 0.2557], ["O", 0.2382, 0.7534, 0.6245], ["Mg", 0.1626, 0.3925, 0.1992], ["Mg", 0.5922, 0.6344, 0.6395], ["O", 0.0969, 0.3193, 0.7683], ["O", 0.554, 0.1756, 0.314], ["Sc", 0.3403, 0.9398, 0.2441], ["O", 0.8288, 0.579, 0.1309], ["O", 0.3914, 0.1398, 0.7665], ["O", 0.4788, 0.4948, 0.0015], ["O", 0.0963, 0.8799, 0.9813], ["O", 0.1827, 0.1881, 0.9619], ["O", 0.0793, 0.6855, 0.1262], ["O", 0.7801, 0.0895, 0.3357], ["O", 0.3843, 0.2149, 0.5286], ["O", 0.4963, 0.5813, 0.2712], ["O", 0.0225, 0.845, 0.713], ["Sc", 0.3238, 0.612, 0.591], ["Mg", 0.0549, 0.8601, 0.3986], ["O", 0.8192, 0.2831, 0.7371], ["Sc", 0.9624, 0.6269, 0.2483], ["Mg", 0.9814, 0.2629, 0.6481], ["Mg", 0.5158, 0.2173, 0.8453], ["O", 0.713, 0.3468, 0.3917], ["O", 0.8566, 0.3362, 0.201], ["O", 0.1642, 0.877, 0.2595], ["Sc", 0.746, 0.1252, 0.6987], ["Mg", 0.5621, 0.9664, 0.3459], ["O", 0.0874, 0.2368, 0.2376], ["O", 0.0618, 0.036, 0.4049], ["O", 0.9008, 0.0387, 0.8807], ["O", 0.8961, 0.8703, 0.4675], ["O", 0.5178, 0.9222, 0.9481], ["Sc", 0.7808, 0.7418, 0.0812], ["O", 0.716, 0.9129, 0.0606], ["Sc", 0.4162, 0.477, 0.8366], ["Sc", 0.13, 0.0645, 0.244], ["Mg", 0.7064, 0.4038, 0.7805], ["Mg", 0.811, 0.5918, 0.5533], ["O", 0.6401, 0.2264, 0.5978], ["O", 0.1289, 0.2305, 0.5459], ["Mg", 0.4994, 0.7204, 0.3707], ["O", 0.2837, 0.6201, 0.4052], ["Mg", 0.4132, 0.9888, 0.8281], ["O", 0.8819, 0.8073, 0.2177], ["Mg", 0.2627, 0.3326, 0.5505], ["Mg", 0.8984, 0.0411, 0.4528], ["Mg", 0.8591, 0.4273, 0.3491], ["Mg", 0.6347, 0.8814, 0.6187], ["O", 0.289, 0.9836, 0.5887], ["O", 0.6948, 0.4911, 0.6271], ["O", 0.4629, 0.3991, 0.4249], ["O", 0.4707, 0.6903, 0.535], ["O", 0.7684, 0.9393, 0.7087], ["Mg", 0.3097, 0.1761, 0.07], ["O", 0.8974, 0.6528, 0.6803], ["Sc", 0.5937, 0.068, 0.0338], ["O", 0.2588, 0.0216, 0.1092], ["Mg", 0.4371, 0.0706, 0.6049], ["Mg", 0.2046, 0.0859, 0.4928], ["Sc", 0.4865, 0.7771, 0.8214]]}, "structure_after_r2scan": {"lattice_angstrom": [[11.588, 0.208, 0.079], [0.208, 11.727, 0.115], [0.079, 0.115, 11.326]], "sites_fractional": [["O", 0.2882, 0.0916, 0.3345], ["Mg", 0.4706, 0.3528, 0.0876], ["Mg", 0.6515, 0.1439, 0.4452], ["O", 0.9329, 0.2756, 0.9871], ["O", 0.9006, 0.1125, 0.6073], ["Mg", 0.2007, 0.8982, 0.7211], ["Mg", 0.8152, 0.0026, 0.18], ["Mg", 0.0165, 0.7776, 0.8833], ["O", 0.3356, 0.3141, 0.1897], ["O", 0.328, 0.4331, 0.666], ["Sc", 0.0585, 0.307, 0.4048], ["Mg", 0.8656, 0.8156, 0.6339], ["Sc", 0.3966, 0.2297, 0.3473], ["O", 0.6432, 0.7157, 0.7787], ["O", 0.3151, 0.854, 0.8559], ["O", 0.6597, 0.1182, 0.8655], ["O", 0.7634, 0.4912, 0.9183], ["Mg", 0.4298, 0.6215, 0.1122], ["Mg", 0.0879, 0.3172, 0.9406], ["O", 0.0258, 0.4704, 0.3084], ["Mg", 0.7566, 0.3442, 0.5558], ["O", 0.5397, 0.3617, 0.7745], ["O", 0.8512, 0.7664, 0.9273], ["O", 0.371, 0.7868, 0.1294], ["O", 0.1369, 0.5464, 0.5993], ["Mg", 0.0335, 0.8578, 0.1376], ["Sc", 0.1622, 0.5722, 0.0103], ["O", 0.0645, 0.6961, 0.3688], ["Sc", 0.8847, 0.4331, 0.0515], ["Sc", 0.7839, 0.7735, 0.3816], ["O", 0.4189, 0.8642, 0.3843], ["O", 0.6172, 0.3905, 0.1597], ["O", 0.9833, 0.0371, 0.1448], ["Mg", 0.0648, 0.0482, 0.9462], ["Sc", 0.3505, 0.49, 0.3183], ["O", 0.2713, 0.554, 0.1621], ["Mg", 0.815, 0.1838, 0.9244], ["O", 0.744, 0.1479, 0.0944], ["O", 0.1002, 0.6255, 0.8466], ["Mg", 0.7929, 0.6443, 0.8238], ["Mg", 0.9737, 0.0073, 0.7276], ["O", 0.8318, 0.6038, 0.3829], ["Sc", 0.5442, 0.8434, 0.1054], ["Mg", 0.4949, 0.3293, 0.5932], ["O", 0.5846, 0.0055, 0.5093], ["O", 0.0641, 0.4436, 0.0564], ["O", 0.428, 0.6235, 0.7551], ["Mg", 0.2197, 0.175, 0.7886], ["Mg", 0.945, 0.2059, 0.1451], ["Mg", 0.6428, 0.524, 0.044], ["O", 0.9204, 0.3605, 0.5047], ["Mg", 0.59, 0.4511, 0.3252], ["Sc", 0.7053, 0.2542, 0.2339], ["Mg", 0.3761, 0.84, 0.5544], ["O", 0.2559, 0.4532, 0.9059], ["Mg", 0.7763, 0.9264, 0.8879], ["O", 0.2151, 0.3892, 0.3909], ["O", 0.1253, 0.0471, 0.7747], ["Mg", 0.0751, 0.6884, 0.671], ["O", 0.5023, 0.992, 0.185], ["O", 0.6368, 0.8081, 0.2894], ["O", 0.4727, 0.2026, 0.0097], ["O", 0.6076, 0.6902, 0.0558], ["Sc", 0.1633, 0.4729, 0.7559], ["O", 0.7149, 0.7436, 0.5452], ["Mg", 0.2585, 0.878, 0.0136], ["O", 0.4837, 0.8896, 0.6955], ["Mg", 0.1235, 0.5501, 0.4311], ["Mg", 0.2085, 0.7049, 0.2531], ["O", 0.237, 0.7537, 0.6222], ["Mg", 0.1628, 0.3879, 0.2002], ["Mg", 0.5965, 0.6344, 0.6367], ["O", 0.0971, 0.3217, 0.7661], ["O", 0.5559, 0.1831, 0.3094], ["Sc", 0.3391, 0.9393, 0.2482], ["O", 0.8324, 0.5823, 0.1314], ["O", 0.3918, 0.1343, 0.7664], ["O", 0.4785, 0.5007, 0.9973], ["O", 0.0938, 0.8834, 0.9807], ["O", 0.1828, 0.1856, 0.9608], ["O", 0.0825, 0.6884, 0.1215], ["O", 0.7845, 0.093, 0.3357], ["O", 0.3832, 0.2133, 0.5285], ["O", 0.4947, 0.5815, 0.2687], ["O", 0.0226, 0.8454, 0.7154], ["Sc", 0.3236, 0.6108, 0.5884], ["Mg", 0.0607, 0.8571, 0.4055], ["O", 0.8143, 0.2758, 0.7497], ["Sc", 0.9657, 0.6292, 0.2455], ["Mg", 0.9785, 0.2615, 0.653], ["Mg", 0.5147, 0.212, 0.8406], ["O", 0.7125, 0.3552, 0.3888], ["O", 0.8564, 0.339, 0.2013], ["O", 0.1654, 0.8762, 0.2598], ["Sc", 0.7471, 0.1229, 0.7], ["Mg", 0.5593, 0.9549, 0.3484], ["O", 0.0845, 0.2359, 0.241], ["O", 0.0656, 0.0301, 0.4089], ["O", 0.8981, 0.0434, 0.8796], ["O", 0.8984, 0.8714, 0.4687], ["O", 0.5194, 0.9254, 0.9486], ["Sc", 0.7771, 0.7448, 0.0859], ["O", 0.7147, 0.9188, 0.0647], ["Sc", 0.4159, 0.4743, 0.8332], ["Sc", 0.1296, 0.0644, 0.244], ["Mg", 0.7053, 0.4055, 0.7833], ["Mg", 0.82, 0.589, 0.5577], ["O", 0.6423, 0.2235, 0.5935], ["O", 0.1286, 0.2308, 0.5462], ["Mg", 0.5032, 0.7166, 0.3668], ["O", 0.2814, 0.6167, 0.4038], ["Mg", 0.412, 0.9825, 0.8278], ["O", 0.8823, 0.8073, 0.2159], ["Mg", 0.2601, 0.3314, 0.5505], ["Mg", 0.9018, 0.04, 0.453], ["Mg", 0.8555, 0.4351, 0.3455], ["Mg", 0.6361, 0.8802, 0.6238], ["O", 0.2903, 0.9813, 0.5912], ["O", 0.7013, 0.4922, 0.6286], ["O", 0.4594, 0.3943, 0.4211], ["O", 0.4718, 0.6809, 0.5316], ["O", 0.7672, 0.9397, 0.7097], ["Mg", 0.3113, 0.1747, 0.0678], ["O", 0.9016, 0.6546, 0.6837], ["Sc", 0.5952, 0.0709, 0.0369], ["O", 0.2589, 0.0219, 0.1088], ["Mg", 0.4338, 0.066, 0.6016], ["Mg", 0.2022, 0.0843, 0.495], ["Sc", 0.4858, 0.7686, 0.8269]]}, "run_times": ["r²SCAN and HSE06 on the channel's crystal in our DFT code (8 atoms): 8 s on 16 vCPUs (Intel Xeon).", "melt, quench and vibrations of the glass with PET-MAD, 6 runs (129 atoms): 1,053 to 1,224 s each on 4 vCPUs (Intel Xeon).", "r²SCAN relaxation of the glass in our DFT code, 6 runs (129 atoms): 95 to 346 s each on 16 vCPUs (AMD EPYC, Intel Xeon).", "levels of the glass in our DFT code, once with HSE06 and twice with dielectric-dependent PBE0, 6 runs (129 atoms): 349 to 527 s each on 16 vCPUs (AMD EPYC).", "melt and quench of the insulator on the channel with PET-MAD, 10 runs (294 atoms): 718 to 2,300 s each on 16 vCPUs (AMD EPYC, Intel Xeon).", "r²SCAN relaxation of the stack in our DFT code, 10 runs (390 atoms): 164 to 379 s each on 16 vCPUs (AMD EPYC, Intel Xeon)."]}